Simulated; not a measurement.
{"formula": "TiCoRuSn", "space_group": "F-43m", "property": "Bader charges", "method": {"name": "r²SCAN, with Bader's analysis of the density", "program": "our DFT code", "known_error": "In our tests on over 100 crystals, our DFT code's and VASP's mean charges of an element differed by 0.01 e in the median, and by about 0.3 e at most, in perchlorates, where our DFT code's match a calculation with all the electrons."}, "notes": ["A Bader charge is not an oxidation state: in a salt it's usually smaller, and in an alloy it also counts how the atoms share the space.", "Our own script averages the atoms' charges, and gives any maximum of the density on a bond between two like atoms of a non-metal or metalloid to those atoms.", "Electrons between the atoms, as in an electride, count as an atom's unless the density has a maximum there.", "The values leave out spin–orbit coupling.", "The remaining notes are on the crystal's structure and ground state.", "r²SCAN puts the magnetic metals Cr, Fe and Co too low in energy beside many of their compounds, so one that has been made can seem unstable, most of all where that element is among its competing phases.", "r²SCAN can give a metal moments that are too large, or that the real one lacks, and can choose the wrong order."], "structure": {"cell": {"a": 6.187}, "sites": [["Ti", "4a", 0, 0, 0], ["Co", "4c", 0.25, 0.25, 0.25], ["Ru", "4d", 0.75, 0.75, 0.75], ["Sn", "4b", 0.5, 0.5, 0.5]], "relaxed_in": "r²SCAN", "starting_structure": "a calculated one from the Open Quantum Materials Database"}, "values": {"mean_charges_e": {"Ti": 1.4, "Co": -0.35, "Ru": -1.25, "Sn": 0.2}, "mean_basin_volumes_Å3": {"Ti": 9.7, "Co": 13.6, "Ru": 19.2, "Sn": 16.7}}, "ground_state": {"method": "r²SCAN", "program": "our DFT code", "energy_above_hull_meV_per_atom": 67, "magnetic_order": "antiferromagnetic"}, "run_times": {"this_property": ["Our DFT code, r²SCAN single point with Bader charges (8 atoms, 720 k-points, spin-polarised): 80 s on 4 vCPUs (AMD EPYC)."]}}